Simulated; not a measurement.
{"formula": "EuNi2B2C", "space_group": "I4/mmm", "property": "relaxed structure and formation energy", "method": {"name": "r²SCAN", "program": "dft", "known_error": "On alloys and other crystals with few anions or none in our tests, it missed measured formation enthalpies by 0.05 eV per atom and volumes by 1.5% on average. Its competing phases and elements may have used any of our builds. Put on one zero, their energies agreed within 0.13 meV per atom in nine of ten, but about one magnetic run in fifty ended in another state."}, "notes": ["A learned potential took the relaxation's first steps, and DFT finished it. No distortion of lower symmetry was looked for, except any that an order of spins or orbitals brings, so the crystal may be unstable against one.", "The hull is built from a list of measured and predicted phases of these elements, in the same method. Most of those were relaxed by a learned potential and then loosely by DFT, which in a few left the potential's cell as it was.", "In our tests the cohesive energies of 22 transition metals missed by 0.4 eV per atom on average, and a compound carries its elements' errors in proportion.", "The states at the Fermi level are averaged over about 0.1 eV.", "Our list of phases has no other structure of this formula, so none was compared.", "The relaxed crystal is itself among the listed phases, one from the Materials Project.", "r²SCAN puts Eu's filled 4f levels too high, which narrows the gap of a compound of divalent Eu or closes it, and its volume can be 5% too small. It also binds trivalent Eu too weakly, by about 0.6 eV for each Eu atom beyond its usual error, in our test against measurement.", "r²SCAN can choose the wrong magnetic order in a metal."], "caution": "Some of these results are doubtful; see the notes after them.", "structure": {"cell": {"a": 3.652, "c": 10.009}, "sites": [["Eu", "2a", 0, 0, 0], ["Ni", "4d", 0, 0.5, 0.25], ["B", "4e", 0, 0, 0.3518], ["C", "2b", 0, 0, 0.5]], "relaxed_in": "r²SCAN", "before_relaxation": {"source": "a calculated one from the Materials Project", "space_group": "I4/mmm", "cell": {"a": 3.665, "c": 10.058}, "sites": [["Eu", "2a", 0, 0, 0], ["Ni", "4d", 0, 0.5, 0.25], ["B", "4e", 0, 0, 0.3525], ["C", "2b", 0, 0, 0.5]]}}, "values": {"formation_energy_eV_per_atom": -0.413, "energy_above_hull_meV_per_atom": 0, "cohesive_energy_eV_per_atom": 5.66, "band_gap_eV": 0.0, "states_at_fermi_level_per_eV_per_atom": 0.59, "unenhanced_sommerfeld_coefficient_mJ_per_K2_per_mol_of_atoms": 1.39, "density_g_per_cm3": 7.54, "volume_Å3_per_atom": 11.13, "magnetic_order": "antiferromagnetic", "kind_of_order_is_decided_in_this_method": false, "net_moment_μB_per_formula_unit": 0.0, "dimensions_of_bonding": 3, "is_polar": false, "nearest_neighbours_Å": {"B–C": 1.48, "Ni–B": 2.09, "Eu–C": 2.58}, "neighbours": {"Eu": "4 C at 2.58 Å, 10 B (8 at 2.98 and 2 at 3.52 Å), 8 Ni at 3.10 Å and 4 Eu at 3.65 Å", "Ni": "4 B at 2.09 Å, 4 Ni at 2.58 Å and 4 Eu at 3.10 Å [NiB₄ tetrahedron, angles 104 to 122°]", "B": "1 C at 1.48 Å and 4 Ni at 2.09 Å", "C": "2 B at 1.48 Å (180° apart) and 4 Eu at 2.58 Å"}, "lowest_mixture_of_other_formulas": [{"formula": "EuB2C2", "space_group": "I4/mcm", "share_of_atoms": 0.417, "formation_energy_eV_per_atom": -0.458, "structure_is_by_analogy": true}, {"formula": "EuNi12B6", "space_group": "R-3m", "share_of_atoms": 0.288, "formation_energy_eV_per_atom": -0.371, "structure_is_from": "the Materials Project"}, {"formula": "Eu3Ni7B2", "space_group": "R-3m", "share_of_atoms": 0.182, "formation_energy_eV_per_atom": -0.311, "structure_is_by_analogy": true}, {"formula": "EuNi2B2", "space_group": "C2/c", "share_of_atoms": 0.114, "formation_energy_eV_per_atom": -0.415, "structure_is_by_analogy": true}], "energy_above_that_mixture_meV_per_atom": -11}, "notes_on_the_results": {"notes": ["Through its 4 C, Eu shares edges with 4 Eu, and corners with 4 Eu (Eu–C–Eu 180°). That count leaves out Ni and B.", "The formation energy is relative to distorted bcc Eu (antiferromagnetic in r²SCAN), ferromagnetic fcc Ni, α-rhombohedral B and graphite.", "The magnetic order is undecided, since the lowest states are too close to rank with confidence."]}, "run_times": {"relaxation_and_ground_state": ["The learned potential PET-OMat, first guess at the structure, which DFT may not use (6 atoms): 10 s on 4 vCPUs (Intel Xeon).", "r²SCAN single point, 6 runs (spin-polarised): from 9 s (6 atoms, 576 k-points, light settings) to 22 s (6 atoms, 1,600 k-points) on 4 vCPUs (Intel Xeon), summing to 93 s.", "r²SCAN single point, 3 runs (12 atoms, spin-polarised): from 11 s (288 k-points, light settings) to 35 s (800 k-points) on 16 vCPUs (Intel Xeon), summing to 60 s.", "r²SCAN relaxation, 2 runs (spin-polarised, 5 steps): 9 s (6 atoms, 576 k-points) and 18 s (12 atoms, 800 k-points) on 16 vCPUs.", "r²SCAN single point with band energies (12 atoms, 800 k-points, bands at 451 k-points, spin-polarised): 43 s on 16 vCPUs (Intel Xeon).", "Together these used 42 vCPU-minutes."]}}